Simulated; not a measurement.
{"film": "amorphous In–Ga–Zn oxide (In:Ga:Zn = 2:1:1)", "defect": "an added water molecule", "series": "Water molecules in amorphous In–Ga–Zn oxide (In:Ga:Zn = 2:1:1), from site to site", "method": "Plane-wave PAW DFT in our DFT code, at the one k-point (¼, ¼, ¼) and at the film's own fixed lattice. r²SCAN found the structures, with the middle of a smooth cutoff at 330 eV in the searches and then at 540 eV. HSE06, DD-PBE0 and HISS are single points at those structures, at 510 eV. DD-PBE0 has 1/ε∞ = 0.267 of exact exchange, by the film's calculated ε∞, and HISS is a double range-separated hybrid. An even number of electrons was relaxed without spin, and then tested for a lower magnetic state in r²SCAN, but not in the hybrids. \"HSE06, relaxed\" is no single point, but has each structure converged again in HSE06. At each charge DFT relaxed starting structures about the site. Where a first round of those gave a form of the wanted sort, with an even number of electrons, a learned potential proposed more. The lowest form of that sort was taken, which needn't be the lowest in the cell. Where hops were searched, it then settled, step by step, into any lower minimum that it reaches with its charge kept, either over less than 0.2 eV or, if that minimum is no hop away, by a way no higher than its lowest hop. The film wasn't annealed about it. Only the neutral molecule was searched, whole or split into two hydroxyls. For those, each H in turn was also tried on every O within 6 Å of the chosen one, so they needn't be neighbours. The first starts lay within about 3.5 Å of the chosen O, and were followed wherever they relaxed to. No dispersion correction was added, which would lower a molecule's energy in the film. Its turning and rattling are treated as harmonic vibrations, which is crude in a wide void. A formation energy counts from the free molecule at rest. The edges are from a 2×2×2 mesh through Γ. Electrons that spread over more than a quarter of the atoms are the band's, and give no value. Atoms' charges and spins, lengths and harmonic wavenumbers are r²SCAN's, the last with all but the defect's own atoms held. A free energy adds the ideal gases, those atoms' modes and an O₂'s spin states, less the chosen O's three modes for each O of the film that those atoms include or replace, and no other change in the film's vibrations or edges. To see whether the glass itself had relaxed, each of r²SCAN's forms was undone and relaxed, which can miss a gain. A form one hop away wasn't, and may include one. It's the end of a hop that was recorded, and others may end lower. In, Ga and Zn count as bonded to O, F or N within 2.65, 2.35 and 2.5 Å, and to Cl within 0.35 more. Two anions are bonded within 2.1 Å, or 2.3 with Cl. A metal's count of O leaves out an added O₂. Its bond to O is broken or made if it passes that length by 0.15 Å on both sides. Coordinates are in Å from the middle of the defect's anions, or from the O that has most of a lone hole, as are a form's distances to the chosen site and to other forms. The film's change leaves out any atom that is added or taken out, with its bonds.", "film's_making": "The film is modelled by 8 cubic, periodic and stoichiometric cells of 171 atoms, with no surface and no hydrogen of their own. A learned potential cooled each from a melt, at 10 K/ps from 1,900 to 700 K, at no pressure. r²SCAN relaxed the cells to zero pressure, though a cube keeps a shear stress of about 1 GPa, and aged them: it put a vacancy (neutral, and +2) or a proton at each O, or a hydride beside each metal atom, relaxed, undid that and relaxed again, and kept any form that was over 0.04 eV lower with no O–O or metal–metal bond. A wider search can still find lower ones. A sputtered or ALD film isn't made so, and its structure may differ.", "known_errors": "At 30 sites of ten such defects in three compositions, r²SCAN's search was repeated with up to twice the starts and other random shakes. Of their 55 forms, 51 kept their energy within 0.05 eV. The other four differed by 0.3 to 0.5 eV (20 to 35% of r²SCAN's mean gap), two each way, so a search can miss a lower form. In cells four times as large, relaxed again in r²SCAN at the lower cutoff and with no new search, 55 formation energies moved by 0.13 eV, and 39 levels by 0.12 (root mean squares; both about 9% of that gap). Those of charged added O, of two holes and of two trapped electrons moved by up to 0.5. At the same structures, 16 r²SCAN levels differed in VASP by 0.04 eV, and 47 formation energies by 0.08 (root mean squares; 3 and 6% of that gap).", "lab_check": "No energy or level of this defect in an amorphous film was compared with a measurement, so those and their trends with composition are unchecked. In crystals, the enthalpies of making Zn(OH)₂, GaOOH and In(OH)₃ from their metals' oxides and water vapour were compared with measured ones, at 298 K and with r²SCAN's harmonic modes. HSE06's were 20% off (0.14 eV for each H₂O; a root mean square), within our bar of 0.2 eV, DD-PBE0's 19%, HISS's 18% and r²SCAN's 6%. HSE06's changes between metals were off by 97% of the measured changes (0.2 eV), which misses our bar of 50%, mostly as it binds GaOOH's water too weakly. The other hybrids' were about as far off, and r²SCAN's by 25%.", "cell": {"atoms": "In36 Ga18 Zn18 O99", "side_Å": 13.0, "film's_density_g/cm³": 6.1}, "site": "cell 4, site 163, an O that was chosen beside its cell's widest void", "cell's_gap_eV": {"r²SCAN": 1.24, "HSE06": 2.34, "DD-PBE0": 3.2, "HISS": 3.27, "HSE06, relaxed": 2.38}, "charges": [{"charge": "0", "starting_structures": "176", "it_is": "two hydroxyls", "its_anions": [{"atom": "O", "its_metals_(and_how_many_O_each_has)": "Ga at 1.99 Å (5 O), In at 2.17 Å (6 O), In at 2.49 Å (5 O)", "Bader_charge_e": -1.3}, {"atom": "O", "its_metals_(and_how_many_O_each_has)": "In at 2.04 Å (5 O), In at 2.15 Å (6 O)", "Bader_charge_e": -1.31}], "hydrogen": [{"nearest_O_Å": 0.995, "next_O_Å": 1.69, "between_those_O_Å": 2.65, "nearest_O's_metals": "In at 2.04 Å (5 O), In at 2.15 Å (6 O)", "other_H_Å": 4.486, "Bader_charge_e": 0.63}, {"nearest_O_Å": 0.982, "next_O_Å": 1.99, "between_those_O_Å": 2.91, "nearest_O's_metals": "Ga at 1.99 Å (5 O), In at 2.17 Å (6 O), In at 2.49 Å (5 O)", "other_H_Å": 4.486, "Bader_charge_e": 0.62}], "from_the_chosen_site_Å": 2.45, "film's_change": {"furthest_move": "In by 1.33 Å", "move_over_0.5_Å": "1 In and 2 O", "bonds_broken": "3 In–O", "bonds_made": "1 In–O and 1 Zn–O"}, "atoms_within_3.5_Å_xyz": "H -0.57 1.05 -1.09; O 1.27 1.53 -0.49; O 1.44 -1.35 -1.23; In 2.39 -0.04 0.29; O -1.34 1.07 -1.70; O 1.34 -1.07 1.70; O -1.96 -1.57 0.14; In -0.33 -2.46 -0.95; Zn -2.37 -0.24 1.47; H 1.10 -2.04 1.70; O -2.63 1.68 0.78; O -1.16 -0.40 3.03", "its_own_atoms'_wavenumbers_cm⁻¹": [3414, 3090, 1097, 962, 788, 760, 555, 425, 404, 382, 245, 146], "formation_energy_eV": {"r²SCAN": -1.7, "HSE06": -1.42, "DD-PBE0": -1.47, "HISS": -1.71}, "to_add_for_a_free_energy_eV": {"against": "0.01 bar of H₂O", "100 °C": 0.82}, "lowest_form_of_the_other_sort": {"it_is": "a whole molecule", "its_anions": [{"atom": "O", "its_metals_(and_how_many_O_each_has)": "In at 2.12 Å (5 O)", "Bader_charge_e": -1.27}], "hydrogen": [{"nearest_O_Å": 1.066, "next_O_Å": 1.4, "between_those_O_Å": 2.44, "nearest_O's_metals": "In at 2.12 Å (5 O)", "other_H_Å": 1.569, "Bader_charge_e": 0.64}, {"nearest_O_Å": 0.99, "next_O_Å": 1.73, "between_those_O_Å": 2.69, "nearest_O's_metals": "In at 2.12 Å (5 O)", "other_H_Å": 1.569, "Bader_charge_e": 0.61}], "from_the_chosen_site_Å": 2.32, "film's_change": {"furthest_move": "O by 0.36 Å"}, "atoms_within_3.5_Å_xyz": "O 0.00 0.00 0.00; H -0.55 -0.82 0.11; H 0.10 0.28 1.02; In -1.13 1.47 -1.02; O 0.16 0.22 2.42; O -1.55 -2.03 0.84; O 0.27 2.79 0.08; O 2.14 -1.64 -0.99; O -2.64 0.04 -1.30; O -0.51 -0.37 -2.89; Ga 1.01 -1.40 -2.41; In 2.13 -0.59 2.43; O -0.35 -2.71 -1.82; O 0.83 -2.62 1.87; In -0.87 -1.67 2.74", "its_own_atoms'_wavenumbers_cm⁻¹": [3231, 2026, 1592, 1264, 988, 760, 491, 282, 212], "formation_energy_eV": {"r²SCAN": -1.08, "HSE06": -0.83, "DD-PBE0": -0.86, "HISS": -1.03, "HSE06, relaxed": -0.81}, "to_add_for_a_free_energy_eV": {"against": "0.01 bar of H₂O", "100 °C": 0.83}}}], "two_hydroxyls_over_the_whole_molecule_eV": {"r²SCAN": -0.62, "HSE06": -0.6, "DD-PBE0": -0.61, "HISS": -0.69}, "notes": ["At charge 0, relaxing in HSE06 led to another structure, with a move of 1.0 Å, so that has no value."], "note_on_the_runs": "A run of rough relaxations has up to four, with the time of all and the steps of the longest.", "run_times": ["rough r²SCAN relaxations of a search, in our DFT code, 47 runs (171 to 174 atoms): 137 to 2,259 s each on 4 vCPUs (AMD EPYC, Intel Xeon).", "relaxations with a learned potential, and not DFT (174 atoms): 8 s on one shared H100.", "r²SCAN relaxation and single point, in our DFT code, 2 runs (174 atoms): 596 to 603 s each on 8 vCPUs (Intel Xeon).", "single points in HSE06, DD-PBE0, HISS, with the search for lower states, in our DFT code, 2 runs (174 atoms): 45 to 52 s each on one H100.", "HSE06 relaxation and single point, in our DFT code, 2 runs (174 atoms): 25 to 27 s each on one H100.", "r²SCAN force constants by finite differences, in our DFT code, 3 runs (171 to 174 atoms): 415 to 1,293 s each on 8 vCPUs (AMD EPYC, Intel Xeon).", "the molecule H₂O in each method, with its modes, in our DFT code (3 atoms): 161 s on 8 vCPUs (AMD EPYC).", "rough r²SCAN relaxations of a search, in our DFT code (171 atoms): 51 s on 8 vCPUs (AMD EPYC).", "r²SCAN relaxation and single point, in our DFT code (171 atoms): 14 s on one H200.", "single points in HSE06, DD-PBE0, HISS, with the search for lower states, in our DFT code (171 atoms): 39 s on one H200.", "HSE06 relaxation and single point, in our DFT code (171 atoms): 27 s on one H200.", "single points in r²SCAN, HSE06, DD-PBE0, HISS, with the search for lower states, in our DFT code (171 atoms): 123 s on one H200.", "single points in HSE06, with the search for lower states, in our DFT code (171 atoms): 37 s on one H200."]}